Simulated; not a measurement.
{"material": "PbHfO₃/Ba₀.₅Ca₀.₅HfO₃ on PrScO₃(001)", "family": "junctions of perovskite oxides", "design": {"substrate": "PrScO3", "face": "001", "first": "PbHfO3", "second": "Ba0.5Ca0.5HfO3"}, "junction": "PbHfO₃/Ba₀.₅Ca₀.₅HfO₃ on PrScO₃(001)", "structure": "perovskite", "substrate": "PrScO₃", "face": "(001)", "method": {"program": "dft", "version": "0.2.0 for most permittivities and relaxations of superlattices", "settings": "PAW at 520 eV. Each layer is relaxed in r²SCAN as a strained bulk crystal. Its band edges are those of a dielectric-dependent hybrid, which is PBE0 with its share of exact exchange set once to the inverse of the layer's electronic permittivity in r²SCAN. r²SCAN adds the shifts from a finer k-mesh and from spin–orbit coupling. The potentials at the atoms of an r²SCAN superlattice line up the two layers, whose middles are held while the interfaces relax, and the barriers are the mean of its two interfaces'."}, "check_against_measurements": {"summary": "The barrier for holes was compared with five measured junctions (Schafranek et al., 2011; Treske et al., 2015; Baniecki et al., 2017; Kim et al., 2019; Hoffmann et al., 2026), which are too few for a verdict. Two of the five are photoemission values that their authors think 0.3 and 0.4 eV too small, and two more junctions were left out since laboratories disagree. Its mean error was 0.58 eV in a value, more than the measured values' mean size of 0.34 eV, and 0.43 eV in a change between two junctions, which beats predicting no change (0.73 eV) only through one of the five. Two barriers calculated as 1.1 eV were measured as 0.16 and 0.30 eV, and one calculated as −0.54 eV as 0.15 eV. HSE06, which hadn't been chosen beforehand, did better on the same five, with 0.37 eV in a value and 0.16 eV in a change. The barrier for electrons did worse than predicting no change, with a mean error of 1.2 eV on six junctions, whose values were derived from valence offsets and gaps, or from tunnelling fits that their authors call underestimates (Kim et al., 2017 and 2019; Cho et al., 2021). Alloys and the gaps are unchecked.", "properties": {"barrier for holes": {"bar": "missed, with too few cases, an error in a change of 0.43 eV, against a bar of 0.35 and 0.73 for predicting no change, and an error in a value of 0.58 eV, against a bar of 0.17", "least_change_taken_as_resolved": "0.75 eV"}}, "failed": {"barrier for electrons": "an error in a change of 0.83 eV, against a bar of 0.13 and 0.27 for predicting no change"}}, "warnings": "An alloy is one small ordered cell, the interfaces are undoped, and the atoms don't vibrate. Whether a layer could be grown, or would relax its strain, separate or take another structure, is untested. Each bulk layer keeps a centre of inversion, so a ferroelectric is calculated unpolarised. The superlattice's free planes can polarise. In five junctions with a titanate, barring their moves in the plane changed the r²SCAN line-up by up to 0.05 eV. Relaxed in the DFT code's r²SCAN, eleven alloys' lattice constants lay from 0.1% below to 0.8% above the interpolated ones, so an alloy's strains can be out by that much. Two B cations in equal amounts are in rock-salt order, whose gap may be far from a random alloy's. The layers share an AO plane at one interface and a BO₂ plane at the other, and the barriers are the mean of the two. Those planes leave no charge even where the cations' valences differ, so any electron gas is left out.", "definitions": "The barrier for electrons is the second layer's conduction edge less the first's, and that for holes is the first's valence edge less the second's. Of the four methods, the last is the result, and the only one that the check against measurements speaks of. The substrate only sets the lattice in the plane. Strain is positive under tension, against a lattice that in an alloy is interpolated linearly between calculated ones.", "barriers_from_the_first_layer_into_the_second_eV": {"r²SCAN": {"electrons": 0.54, "holes": 0.782}, "HSE06": {"electrons": 0.716, "holes": 1.087}, "dielectric-dependent hybrid": {"electrons": 0.897, "holes": 1.365}, "that hybrid with spin–orbit coupling": {"electrons": 1.241, "holes": 1.323}}, "calculated_alignment": "straddling (type I)", "layers": [{"material": "PbHfO₃", "is_an_ordered_model_of_an_alloy": false, "strains_along_the_cell_vectors_in_the_plane_percent": [-1.82, -1.82], "principal_strains_in_the_plane_percent": [-1.82, -1.82], "strain_along_the_growth_percent": 1.6, "mean_bonds_A": {"Hf–O": 2.079}, "mean_B_O_B_angles_degrees": {"in the plane": 156.3, "across the plane": 162.6}, "electronic_permittivity_r2scan": 5.79, "share_of_exact_exchange": 0.173, "orbitals_of_the_edges_r2scan": {"valence": {"O 2p": 0.755, "Pb 6s": 0.237}, "conduction": {"O 2s": 0.151, "O 2p": 0.083, "Hf 5s": 0.01, "Hf 6s": 0.006, "Hf 5d": 0.049, "Pb 6p": 0.699}}, "gap_eV": {"r²SCAN": 3.073, "HSE06": 3.633, "dielectric-dependent hybrid": 3.789, "that hybrid with spin–orbit coupling": 3.424}, "structure_before_relaxing_A": {"symbols": ["O", "O", "O", "O", "O", "O", "O", "O", "O", "O", "O", "O", "Hf", "Hf", "Hf", "Hf", "Pb", "Pb", "Pb", "Pb"], "cell": [[5.708, 0.0, 0.0], [0.0, 5.708, 0.0], [0.0, 0.0, 8.313274]], "positions": [[1.2843, 1.5697, -0.207838], [4.1383, 1.2843, 0.207838], [1.5697, 4.4237, -0.207838], [4.4237, 4.1383, 0.207838], [0.285392, 0.0, 2.078319], [2.568608, 2.854, 2.078319], [1.2843, 1.5697, 4.364475], [4.1383, 1.2843, 3.948799], [1.5697, 4.4237, 4.364475], [4.4237, 4.1383, 3.948799], [-0.285392, 0.0, 6.234956], [3.139392, 2.854, 6.234956], [0.0, 0.0, 0.0], [2.854, 2.854, 0.0], [0.0, 0.0, 4.156637], [2.854, 2.854, 4.156637], [2.854, 0.0, 2.078319], [0.0, 2.854, 2.078319], [2.854, 0.0, 6.234956], [0.0, 2.854, 6.234956]]}, "structure_after_relaxing_A": {"symbols": ["O", "O", "O", "O", "O", "O", "O", "O", "O", "O", "O", "O", "Hf", "Hf", "Hf", "Hf", "Pb", "Pb", "Pb", "Pb"], "cell": [[5.708, 0.0, 0.0], [0.0, 5.708, 0.0], [0.0, 0.0, 8.353467]], "positions": [[1.172421, 1.680335, 8.130644], [4.026421, 1.173665, 0.222823], [1.681579, 4.534335, 8.130644], [4.535579, 4.027665, 0.222823], [0.316611, 0.039615, 2.088367], [2.537389, 2.893615, 2.088367], [1.172421, 1.680335, 4.399557], [4.026421, 1.173665, 3.95391], [1.681579, 4.534335, 4.399557], [4.535579, 4.027665, 3.95391], [5.391389, -0.039615, 6.2651], [3.170611, 2.814385, 6.2651], [0.0, 0.0, -0.0], [2.854, 2.854, -0.0], [0.0, 0.0, 4.176734], [2.854, 2.854, 4.176734], [2.844418, -0.08499, 2.088367], [0.009582, 2.76901, 2.088367], [2.863582, 0.08499, 6.2651], [-0.009582, 2.93899, 6.2651]]}}, {"material": "Ba₀.₅Ca₀.₅HfO₃", "is_an_ordered_model_of_an_alloy": true, "strains_along_the_cell_vectors_in_the_plane_percent": [-1.14, -1.14], "principal_strains_in_the_plane_percent": [-1.14, -1.14], "strain_along_the_growth_percent": 1.57, "mean_bonds_A": {"Hf–O": 2.082}, "mean_B_O_B_angles_degrees": {"in the plane": 156.1, "across the plane": 158.0}, "electronic_permittivity_r2scan": 4.23, "share_of_exact_exchange": 0.236, "orbitals_of_the_edges_r2scan": {"valence": {"O 2p": 0.971, "Hf 4f": 0.008, "Ba 5p": 0.017}, "conduction": {"O 2p": 0.034, "Hf 5d": 0.965}}, "gap_eV": {"r²SCAN": 4.395, "HSE06": 5.436, "dielectric-dependent hybrid": 6.05, "that hybrid with spin–orbit coupling": 5.987}, "structure_before_relaxing_A": {"symbols": ["O", "O", "O", "O", "O", "O", "O", "O", "O", "O", "O", "O", "Hf", "Hf", "Hf", "Hf", "Ba", "Ca", "Ba", "Ca"], "cell": [[5.708, 0.0, 0.0], [0.0, 5.708, 0.0], [0.0, 0.0, 8.222522]], "positions": [[1.2843, 1.5697, -0.205555], [4.1383, 1.2843, 0.205555], [1.5697, 4.4237, -0.205555], [4.4237, 4.1383, 0.205555], [0.285412, 0.0, 2.055631], [2.568588, 2.854, 2.055631], [1.2843, 1.5697, 4.316816], [4.1383, 1.2843, 3.905706], [1.5697, 4.4237, 4.316816], [4.4237, 4.1383, 3.905706], [-0.285412, 0.0, 6.166892], [3.139412, 2.854, 6.166892], [0.0, 0.0, 0.0], [2.854, 2.854, 0.0], [0.0, 0.0, 4.111261], [2.854, 2.854, 4.111261], [2.854, 0.0, 2.055631], [0.0, 2.854, 2.055631], [2.854, 0.0, 6.166892], [0.0, 2.854, 6.166892]]}, "structure_after_relaxing_A": {"symbols": ["O", "O", "O", "O", "O", "O", "O", "O", "O", "O", "O", "O", "Hf", "Hf", "Hf", "Hf", "Ba", "Ca", "Ba", "Ca"], "cell": [[5.708, 0.0, 0.0], [0.0, 5.708, 0.0], [0.0, 0.0, 8.293843]], "positions": [[1.160046, 1.693957, 7.901983], [4.060021, 1.206024, 0.000511], [1.647979, 4.501976, 8.293333], [4.547954, 4.014043, 0.39186], [0.175046, 0.363176, 2.073461], [2.490274, 2.679578, 2.073461], [1.160046, 1.693957, 4.538782], [4.060021, 1.206024, 4.146411], [1.647979, 4.501976, 4.147432], [4.547954, 4.014043, 3.755061], [5.532954, -0.363176, 6.220383], [3.217726, 3.028422, 6.220383], [0.0, -0.0, -0.0], [2.854, 2.854, -0.0], [0.0, -0.0, 4.146922], [2.854, 2.854, 4.146922], [2.920263, -0.066524, 2.073461], [0.083478, 2.770028, 2.073461], [2.787737, 0.066524, 6.220383], [-0.083478, 2.937972, 6.220383]]}}], "superlattice": {"thicknesses_A": {"Ba₀.₅Ca₀.₅HfO₃": 22.8, "PbHfO₃": 27.1}, "atoms_held": [1, 3, 6, 8, 11, 14, 17, 20, 23, 26, 29, 31, 34, 36, 39, 42, 45, 48, 51, 53, 56, 59, 63, 66, 70, 73, 76, 79, 82, 85, 89, 92, 95, 98, 102, 105, 108, 111, 115, 118], "structure_before_relaxing_A": {"symbols": ["O", "O", "O", "O", "O", "O", "O", "O", "O", "O", "O", "O", "O", "O", "O", "O", "O", "O", "O", "O", "O", "O", "O", "O", "O", "O", "O", "O", "O", "O", "O", "O", "O", "Hf", "Hf", "Hf", "Hf", "Hf", "Hf", "Hf", "Hf", "Hf", "Hf", "Hf", "Ba", "Ba", "Ba", "Ca", "Ca", "Ca", "Ba", "Ba", "Ca", "Ca", "Ca", "O", "O", "O", "O", "O", "O", "O", "O", "O", "O", "O", "O", "O", "O", "O", "O", "O", "O", "O", "O", "O", "O", "O", "O", "O", "O", "O", "O", "O", "O", "O", "O", "O", "O", "O", "O", "O", "O", "O", "Hf", "Hf", "Hf", "Hf", "Hf", "Hf", "Hf", "Hf", "Hf", "Hf", "Hf", "Hf", "Hf", "Pb", "Pb", "Pb", "Pb", "Pb", "Pb", "Pb", "Pb", "Pb", "Pb", "Pb", "Pb", "Pb"], "cell": [[5.708, 0.0, 0.0], [0.0, 5.708, 0.0], [0.0, 0.0, 49.956836]], "positions": [[1.160046, 1.693957, 49.564976], [1.160046, 1.693957, 7.901983], [1.160046, 1.693957, 16.195826], [4.060021, 1.206024, 8.294354], [4.060021, 1.206024, 16.588197], [1.647979, 4.501976, 49.956326], [1.647979, 4.501976, 8.293333], [1.647979, 4.501976, 16.587176], [4.547954, 4.014043, 8.685703], [4.547954, 4.014043, 16.979546], [0.175046, 0.363176, 2.073461], [0.175046, 0.363176, 10.367304], [0.175046, 0.363176, 18.661147], [2.490274, 2.679578, 2.073461], [2.490274, 2.679578, 10.367304], [2.490274, 2.679578, 18.661147], [1.160046, 1.693957, 4.538782], [1.160046, 1.693957, 12.832625], [1.160046, 1.693957, 21.126468], [4.060021, 1.206024, 4.146411], [4.060021, 1.206024, 12.440254], [4.060021, 1.206024, 20.734097], [1.647979, 4.501976, 4.147432], [1.647979, 4.501976, 12.441275], [1.647979, 4.501976, 20.735118], [4.547954, 4.014043, 3.755061], [4.547954, 4.014043, 12.048904], [4.547954, 4.014043, 20.342747], [5.532954, 5.344824, 6.220383], [5.532954, 5.344824, 14.514226], [3.217726, 3.028422, 6.220383], [3.217726, 3.028422, 14.514226], [3.217726, 3.028422, 22.808069], [0.0, 0.0, -0.0], [0.0, 0.0, 8.293843], [0.0, 0.0, 16.587686], [2.854, 2.854, 8.293843], [2.854, 2.854, 16.587686], [0.0, 0.0, 4.146922], [0.0, 0.0, 12.440765], [0.0, 0.0, 20.734608], [2.854, 2.854, 4.146922], [2.854, 2.854, 12.440765], [2.854, 2.854, 20.734608], [2.920263, 5.641476, 2.073461], [2.920263, 5.641476, 10.367304], [2.920263, 5.641476, 18.661147], [0.083478, 2.770028, 2.073461], [0.083478, 2.770028, 10.367304], [0.083478, 2.770028, 18.661147], [2.787737, 0.066524, 6.220383], [2.787737, 0.066524, 14.514226], [5.624522, 2.937972, 6.220383], [5.624522, 2.937972, 14.514226], [5.624522, 2.937972, 22.808069], [1.172421, 1.680335, 24.673612], [1.172421, 1.680335, 33.027079], [1.172421, 1.680335, 41.380546], [4.026421, 1.173665, 25.119258], [4.026421, 1.173665, 33.472725], [4.026421, 1.173665, 41.826192], [4.026421, 1.173665, 0.222823], [1.681579, 4.534335, 24.673612], [1.681579, 4.534335, 33.027079], [1.681579, 4.534335, 41.380546], [4.535579, 4.027665, 25.119258], [4.535579, 4.027665, 33.472725], [4.535579, 4.027665, 41.826192], [4.535579, 4.027665, 0.222823], [0.316611, 0.039615, 26.984802], [0.316611, 0.039615, 35.338269], [0.316611, 0.039615, 43.691736], [2.537389, 2.893615, 26.984802], [2.537389, 2.893615, 35.338269], [2.537389, 2.893615, 43.691736], [1.172421, 1.680335, 29.295992], [1.172421, 1.680335, 37.649459], [1.172421, 1.680335, 46.002926], [4.026421, 1.173665, 28.850345], [4.026421, 1.173665, 37.203812], [4.026421, 1.173665, 45.557279], [1.681579, 4.534335, 29.295992], [1.681579, 4.534335, 37.649459], [1.681579, 4.534335, 46.002926], [4.535579, 4.027665, 28.850345], [4.535579, 4.027665, 37.203812], [4.535579, 4.027665, 45.557279], [5.391389, 5.668385, 22.808068], [5.391389, 5.668385, 31.161535], [5.391389, 5.668385, 39.515002], [5.391389, 5.668385, 47.868469], [3.170611, 2.814385, 31.161535], [3.170611, 2.814385, 39.515002], [3.170611, 2.814385, 47.868469], [0.0, 0.0, 24.896435], [0.0, 0.0, 33.249902], [0.0, 0.0, 41.603369], [2.854, 2.854, 24.896435], [2.854, 2.854, 33.249902], [2.854, 2.854, 41.603369], [2.854, 2.854, -0.0], [0.0, 0.0, 29.073169], [0.0, 0.0, 37.426636], [0.0, 0.0, 45.780103], [2.854, 2.854, 29.073169], [2.854, 2.854, 37.426636], [2.854, 2.854, 45.780103], [2.844418, 5.62301, 26.984802], [2.844418, 5.62301, 35.338269], [2.844418, 5.62301, 43.691736], [0.009582, 2.76901, 26.984802], [0.009582, 2.76901, 35.338269], [0.009582, 2.76901, 43.691736], [2.863582, 0.08499, 22.808068], [2.863582, 0.08499, 31.161535], [2.863582, 0.08499, 39.515002], [2.863582, 0.08499, 47.868469], [5.698418, 2.93899, 31.161535], [5.698418, 2.93899, 39.515002], [5.698418, 2.93899, 47.868469]]}, "structure_after_relaxing_A": {"symbols": ["O", "O", "O", "O", "O", "O", "O", "O", "O", "O", "O", "O", "O", "O", "O", "O", "O", "O", "O", "O", "O", "O", "O", "O", "O", "O", "O", "O", "O", "O", "O", "O", "O", "Hf", "Hf", "Hf", "Hf", "Hf", "Hf", "Hf", "Hf", "Hf", "Hf", "Hf", "Ba", "Ba", "Ba", "Ca", "Ca", "Ca", "Ba", "Ba", "Ca", "Ca", "Ca", "O", "O", "O", "O", "O", "O", "O", "O", "O", "O", "O", "O", "O", "O", "O", "O", "O", "O", "O", "O", "O", "O", "O", "O", "O", "O", "O", "O", "O", "O", "O", "O", "O", "O", "O", "O", "O", "O", "O", "Hf", "Hf", "Hf", "Hf", "Hf", "Hf", "Hf", "Hf", "Hf", "Hf", "Hf", "Hf", "Hf", "Pb", "Pb", "Pb", "Pb", "Pb", "Pb", "Pb", "Pb", "Pb", "Pb", "Pb", "Pb", "Pb"], "cell": [[5.708, 0.0, 0.0], [0.0, 5.708, 0.0], [0.0, 0.0, 49.956836]], "positions": [[1.179191, 1.681242, 49.765478], [1.160046, 1.693957, 7.901983], [1.15426, 1.695529, 16.209427], [4.060021, 1.206024, 8.294354], [4.055807, 1.200898, 16.62021], [1.693055, 4.537111, 49.822503], [1.647979, 4.501976, 8.293333], [1.6542, 4.506811, 16.581044], [4.547954, 4.014043, 8.685703], [4.549762, 4.0075, 16.976518], [0.165074, 0.308342, 2.07789], [0.175046, 0.363176, 10.367304], [0.187083, 0.332466, 18.676036], [2.495273, 2.735898, 2.076231], [2.490274, 2.679578, 10.367304], [2.48055, 2.72102, 18.680309], [1.150422, 1.697598, 4.515329], [1.160046, 1.693957, 12.832625], [1.127872, 1.738892, 21.087028], [4.053509, 1.197191, 4.121743], [4.060021, 1.206024, 12.440254], [4.030382, 1.176119, 20.735385], [1.657735, 4.509125, 4.165696], [1.647979, 4.501976, 12.441275], [1.684834, 4.538563, 20.89522], [4.558847, 3.996555, 3.782827], [4.547954, 4.014043, 12.048904], [4.583946, 3.992301, 20.351036], [5.528735, 5.349874, 6.223571], [5.532954, 5.344824, 14.514226], [3.21706, 3.020074, 6.221823], [3.217726, 3.028422, 14.514226], [3.27084, 3.021708, 22.810623], [0.005075, -0.013563, 0.000309], [0.0, 0.0, 8.293843], [-0.000486, -0.008993, 16.595122], [2.854, 2.854, 8.293843], [2.850835, 2.852596, 16.59599], [-0.004233, -0.015128, 4.149802], [0.0, 0.0, 12.440765], [0.011927, 0.018774, 20.76105], [2.856096, 2.855821, 4.149762], [2.854, 2.854, 12.440765], [2.866268, 2.84301, 20.763697], [2.910163, 5.63765, 2.05778], [2.920263, 5.641476, 10.367304], [2.920572, 5.622687, 18.687708], [0.093162, 2.720964, 2.101525], [0.083478, 2.770028, 10.367304], [0.075218, 2.744771, 18.662913], [2.787481, 0.07033, 6.220276], [2.787737, 0.066524, 14.514226], [5.624395, 2.940501, 6.21533], [5.624522, 2.937972, 14.514226], [5.66288, 3.009294, 22.781767], [1.113828, 1.731974, 24.471278], [1.172421, 1.680335, 33.027079], [1.175543, 1.679055, 41.371592], [4.002473, 1.152362, 25.031317], [4.026421, 1.173665, 33.472725], [4.028559, 1.171558, 41.807403], [4.051521, 1.188187, -0.002642], [1.681029, 4.537735, 24.72154], [1.681579, 4.534335, 33.027079], [1.68891, 4.537345, 41.405073], [4.543929, 4.015853, 25.124986], [4.535579, 4.027665, 33.472725], [4.541676, 4.022915, 41.827536], [4.575189, 3.994796, 0.425224], [0.322819, 0.069388, 26.956451], [0.316611, 0.039615, 35.338269], [0.309864, 0.06112, 43.69059], [2.55329, 2.841598, 26.954273], [2.537389, 2.893615, 35.338269], [2.548396, 2.875987, 43.69285], [1.182621, 1.673756, 29.309943], [1.172421, 1.680335, 37.649459], [1.168178, 1.681197, 46.032033], [4.029985, 1.170565, 28.858556], [4.026421, 1.173665, 37.203812], [4.030311, 1.173012, 45.636257], [1.687331, 4.534068, 29.251107], [1.681579, 4.534335, 37.649459], [1.700556, 4.549846, 45.913524], [4.536245, 4.031617, 28.808512], [4.535579, 4.027665, 37.203812], [4.53476, 4.023642, 45.523702], [5.407388, 5.410294, 22.809639], [5.398101, 5.648699, 31.150529], [5.391389, 5.668385, 39.515002], [5.439134, 5.535035, 47.868215], [3.171154, 2.835285, 31.15072], [3.170611, 2.814385, 39.515002], [3.123196, 3.032433, 47.869871], [0.006636, 0.013608, 24.865306], [0.0, 0.0, 33.249902], [-0.003275, 0.003246, 41.601235], [2.839047, 2.841717, 24.854012], [2.854, 2.854, 33.249902], [2.85816, 2.847059, 41.602451], [2.874103, 2.839999, 0.003345], [0.005303, 0.010754, 29.055277], [0.0, 0.0, 37.426636], [-0.001626, -0.016822, 45.777169], [2.852203, 2.844615, 29.05307], [2.854, 2.854, 37.426636], [2.851407, 2.838569, 45.781415], [2.849817, 5.603374, 26.9657], [2.844418, 5.62301, 35.338269], [2.821249, 5.587974, 43.698593], [-0.018164, 2.821619, 26.944551], [0.009582, 2.76901, 35.338269], [0.01231, 2.768871, 43.689824], [2.884491, -0.010693, 22.826599], [2.865129, 0.073193, 31.142275], [2.863582, 0.08499, 39.515002], [2.862075, -0.044164, 47.849928], [5.694875, 2.944971, 31.156999], [5.698418, 2.93899, 39.515002], [5.698654, 2.887465, 47.897184]]}}, "run_times": ["r²SCAN relaxation of a strained layer in the DFT code, 4 runs (20 atoms): 38 to 95 s each on 16 vCPUs (AMD EPYC, Intel Xeon).", "r²SCAN bands and permittivity of a strained layer in the DFT code, 2 runs (20 atoms): 160 to 200 s each on 16 vCPUs (Intel Xeon).", "r²SCAN, HSE06, dielectric-dependent hybrid and spin–orbit levels of a strained layer in the DFT code, 2 runs (20 atoms): 146 to 160 s each on 16 vCPUs (AMD EPYC).", "r²SCAN relaxation of the superlattice (120 atoms): 555 s on 16 vCPUs (Intel Xeon)."]}